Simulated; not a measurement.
{"formula": "La3Se4", "space_group": "I-43d", "property": "relaxed structure and ground state", "method": {"name": "PBE0", "program": "dft", "in_general": "The crystal is relaxed with density functional theory in a plane-wave PAW code, using PBE0, a hybrid functional with a quarter of exact exchange, with spin. DFT starts from a learned potential's guess (PET-MAD or PET-OMat) where that lies near the starting structure, and from the starting structure too where the guess goes far. A few collinear magnetic orders are tried wherever a moment survives, and the relaxation keeps the starting symmetry unless such an order lowers it. All this is at 0 K, for perfectly ordered crystals, without zero-point energy, spin–orbit coupling, a Hubbard U or long-range dispersion forces. Here r²SCAN relaxes each crystal first and searches its magnetic orders. PBE0 then relaxes it again on a coarser k-mesh, and its energy is corrected to the usual mesh by the change that r²SCAN shows between the two. In HSE06, where we tested it, that leaves an error of about 2 meV per atom in an insulator, and up to 20 in a metal. Where both functionals give a crystal no moments and a gap of over 0.15 eV, and r²SCAN shows that the coarser mesh displaces its structure, that is corrected in the same way."}, "notes": ["PBE0 began from r²SCAN's result, and ran on a coarser k-mesh. Its energy is corrected to the usual mesh by the change that r²SCAN shows between the two, which in a metal leaves it uncertain by 5 to 20 meV per atom."], "structure": {"cell": {"a": 9.063}, "sites": [["La", "12a", 0.375, 0, 0.25], ["Se", "16c", 0.0744, 0.0744, 0.0744]], "relaxed_in": "PBE0", "starting_structure": "a measured one from the Crystallography Open Database", "before_relaxation": {"space_group": "I-43d", "cell": {"a": 9.06}, "sites": [["La", "12a", 0.375, 0, 0.25], ["Se", "16c", 0.075, 0.075, 0.075]]}}, "values": {"volume_Å3_per_atom": 26.59, "density_g_per_cm3": 6.54, "formation_energy_eV_per_atom": -2.255, "band_gap_eV": 0.0, "magnetic_order": "none"}, "measured": ["Measured at an unlisted temperature: a = 9.060 Å (Solid Compound of Transition Elements, Int. Conference Stuttgart 1979, page 114, 1973; COD 1537932). The relaxed volume is 0.1% larger. In the measured cell, the relaxed fractional coordinates put every atom within 0.01 Å of its measured place."], "notes_on_the_results": {"notes": ["Relaxed La₃Se₄: space group I-43d, 14 atoms in the primitive cell, 26.59 Å³ per atom, 6.54 g/cm³", "Neighbours: La has 8 Se (4 at 3.05 and 4 at 3.23 Å). Se has 6 La (3 at 3.05 and 3 at 3.23 Å).", "Formation energy: −2.255 eV per atom, from double hcp La (space group P6_3/mmc) and trigonal Se (space group P3_121).", "Magnetism: no moments. No lower state with moments came from a search in r²SCAN. PBE0 wasn't started with opposed spins, with which it often opens a gap in a salt whose d levels are partly filled. So such a state may lie lower.", "r²SCAN had relaxed the crystal to 26.95 Å³ per atom.", "Band gap (PBE0): none, so it is a metal."]}, "run_times": {"this_calculation": ["r²SCAN single point, 11 runs (14 atoms): from 11 s (108 k-points, light settings) to 61 s (5×5×5 k-mesh, spin-polarised, light settings) on 4 vCPUs, summing to 5.0 min.", "r²SCAN single point, 3 runs (spin-polarised, light settings): from 30 s (14 atoms, 5×5×5 k-mesh) to 2.5 min (28 atoms, 64 k-points) on 16 vCPUs, summing to 3.6 min.", "r²SCAN relaxation (14 atoms, 5×5×5 k-mesh, 4 steps): 10 s on 16 vCPUs (AMD EPYC).", "r²SCAN+U single point, 11 runs (14 atoms): from 10 s (5×5×5 k-mesh, light settings) to 51 s (5×5×5 k-mesh, spin-polarised, light settings) on 4 vCPUs, summing to 4.7 min.", "r²SCAN+U single point, 11 runs (spin-polarised): from 16 s (14 atoms, 256 k-points) to 2.2 min (28 atoms, 64 k-points, light settings) on 16 vCPUs, summing to 8.2 min.", "PBE0 relaxation (14 atoms, 32 k-points, 4 steps): 5.2 min on 16 vCPUs (Intel Xeon).", "Together these used 5.2 vCPU-hours."]}}